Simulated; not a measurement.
{"film": "amorphous In–Ga–Zn oxide (In:Ga:Zn = 10:1:1)", "defect": "one added H", "method": "Plane-wave PAW DFT in VASP 6.6.1, with the potentials In_d, Ga_d_GW, Zn, O and H, at 450 eV, in a periodic amorphous cell of about 72 metal atoms, made self-consistent at the one k-point (¼, ¼, ¼). Each run begins with a rough one in PBEsol, which in a charged cell gives a BRMIX warning, as it starts from neutral atoms. Every run is a single point at a structure that r²SCAN relaxed in our DFT code, in a cell that a learned potential had quenched. A defect's structure is a minimum from a search about one site. It needn't be the lowest there, nor its charge the stable one. The cell has one defect for about 100 O, and a uniform background cancels any charge. Its O are matched to the perfect film's by the least movement, which also names any vacant site, and a distance from the defect is from the nearest of that site and its H. r²SCAN and LAK are meta-GGAs, and HSE06 is a screened hybrid. A quadrupole coupling, as NMR sees it, is C_Q = eQV_zz/h, where V_zz is the largest principal value in size of the electric field gradient at the nucleus, with the atoms at rest and no spin. η is that tensor's asymmetry, from 0 to 1, and near 1 the sign of C_Q means little. Q is 2.85783 for ²H, −25.58 for ¹⁷O, 772 for ¹¹⁵In, 107 for ⁷¹Ga and 122 for ⁶⁷Zn, in mb (Pyykkö, Mol. Phys. 116, 1328, 2018), the last good to 8%. The cores are frozen, so their polarisation is left out. The atoms described are any H, any hydroxyl's O, the nearest metal to any H on metal and, where electrons are trapped, the nearby metal or pair of metals whose spheres gain most s electrons in r²SCAN. Beside an H, those must also match the metals that hold the electrons in our DFT code. If that leaves no O or no metal, the most changed one is added, which is that within 4 Å whose 1s level the defect moves most, up or down. In, Ga and Zn count as bonded to O within 2.65, 2.35 and 2.5 Å, and to H within 2.45, 2.2 and 2.25, and H to O within 1.3.", "film's_making": "The film is modelled by 7 cubic, periodic and stoichiometric cells of 177 atoms, with no surface and no hydrogen of their own. A learned potential cooled each from a melt, at 30 K/ps from 1,900 to 700 K, at no pressure. Most compositions were cooled more slowly, but those like this one then tend to crystallise. 1 more of this film's cells was dropped for beginning to crystallise. r²SCAN relaxed the cells to zero pressure, though a cube keeps a shear stress of about 1 GPa, and aged them: it put a vacancy (neutral, and +2) or a proton at each O, or a hydride beside each metal atom, relaxed, undid that and relaxed again, and kept any form that was over 0.04 eV lower with no O–O or metal–metal bond. A wider search can still find lower ones. A sputtered or ALD film isn't made so, and its structure may differ.", "known_errors": "Against PySCF's r²SCAN with all electrons in 11 small molecules, the gradients at In, Ga and Zn were on average 10 to 12% too small with the usual potentials, and 2 to 4% with semicore ones, which free the next s and p shells. With either they were about 4% too small at O, and 3% too large at H. In four cells of amorphous InGaZnO₄, semicore potentials raised In's by 10%, Ga's by 9% and Zn's by 4%. No value here is corrected for that. In five defects' cells with the usual potentials, a cutoff of 600 eV or four k-points moved an element's in r²SCAN by under 1% on average. No larger cell was tried, and no second code has repeated a film.", "lab_check": "Against seven measured couplings of Zn, Ga and O in crystalline oxides and hydroxides, r²SCAN's median miss was 20%, which misses our bar of 15%, LAK's 20% and HSE06's 18%. r²SCAN's were 20 to 26% too small at three Ga, 43% at the one Zn, and up to 17% too large at three O. With semicore potentials, which we tried afterwards, its median miss was 18%. We found none at In or H, or in a film.", "series": "Quadrupole couplings: added H atoms in amorphous In–Ga–Zn oxide (In:Ga:Zn = 10:1:1)", "cell": {"name": "cell 2, site 77", "atoms_with_no_defect": "In60 Ga6 Zn6 O105", "side_Å": 13.31, "film's_density_g/cm³": 6.57}, "charge": "−1", "hydrogen_is": "H on metal", "atoms_within_4_Å_of_the_defect_or_described_below,_by_their_numbers_in_this_cell,_xyz_in_Å": "H 177: 0.00 0.00 0.00; Zn 71: 0.21 0.90 1.57; In 12: 0.02 0.14 -1.96; In 11: -1.93 -0.72 0.48; O 131: -0.42 -0.95 2.21; O 83: 2.10 0.37 -1.29; O 163: -2.00 -0.38 -1.61; O 118: -1.86 1.31 1.35; O 152: 0.79 2.66 0.44; O 147: 2.25 0.49 1.89; O 77: 1.00 -1.83 -2.15; O 74: -1.39 -2.75 -0.28; Zn 69: 0.53 -3.06 -0.71; O 82: -0.46 2.12 -2.41; In 2: 2.75 1.73 0.15; O 81: 1.59 -2.80 1.01; Ga 64: 2.90 -1.37 -1.39; Ga 61: 0.45 -2.57 2.59; In 42: 0.68 3.60 -1.50; In 0: 3.14 -1.43 1.98; O 151: -3.16 -0.95 2.25", "about_this_form": ["This form came from a search for H on metal, which usually isn't the lowest at this charge: in r²SCAN a hydroxyl beside a metal–metal bond is often lower."], "nuclei": [{"nucleus": "²H of atom 177", "is": "an H on metal", "neighbours_(and_how_many_O_each_metal_has)": "Zn at 1.82 Å (5 O), In at 1.97 Å (5 O), In at 2.11 Å (6 O); nearest O at 2.44 and 2.49 Å", "C_Q_MHz": {"r²SCAN": 0.04, "LAK": 0.042, "HSE06": 0.042}, "η": {"r²SCAN": 0.72, "LAK": 0.74, "HSE06": 0.7}}, {"nucleus": "¹⁷O of atom 163", "is": "the most changed O within 4 Å", "neighbours_(and_how_many_O_each_metal_has)": "In at 2.11 Å (5 O), In at 2.12 Å (6 O), In at 2.14 Å (6 O)", "from_the_defect_Å": 2.59, "in_the_perfect_film": "In at 2.05 Å (5 O), In at 2.08 Å (6 O), In at 2.18 Å (6 O)", "moved_from_there_Å": 0.14, "in_the_perfect_film_in_r²SCAN": {"C_Q_MHz": 3.75, "η": 0.33}, "C_Q_MHz": {"r²SCAN": 3.09, "LAK": 2.84, "HSE06": 3.26}, "η": {"r²SCAN": 0.71, "LAK": 0.78, "HSE06": 0.69}}, {"nucleus": "⁶⁷Zn of atom 71", "is": "the nearest metal to an H on metal", "neighbours": "O at 2.05, 2.11, 2.12, 2.17 and 2.23 Å; H at 1.82 Å; nearest metal In at 2.89 Å", "from_the_defect_Å": 1.82, "in_the_perfect_film": "O at 2.01, 2.04, 2.05, 2.17 and 2.18 Å; nearest metal In at 2.98 Å", "moved_from_there_Å": 0.11, "in_the_perfect_film_in_r²SCAN": {"C_Q_MHz": 25.5, "η": 0.54}, "C_Q_MHz": {"r²SCAN": 9.7, "LAK": 9.8, "HSE06": 9.4}, "η": {"r²SCAN": 0.31, "LAK": 0.34, "HSE06": 0.35}}], "other_atoms_within_4_Å": {"columns": "the atom (and its neighbours), its distance from the defect in Å, C_Q in MHz in the perfect film in r²SCAN, the same here in r²SCAN, LAK and HSE06, and η here in r²SCAN", "rows": ["In 12 (5 O and 1 H, was 5 O) 1.97 264 225 221 237 0.20", "In 11 (6 O and 1 H, was 6 O) 2.11 -263 -240 -236 -253 0.70", "O 131 (In2GaZn) 2.44 2.25 -2.27 -2.22 -2.32 0.90", "O 83 (In3Ga, was In2Ga) 2.49 3.33 2.13 2.02 2.20 0.20", "O 118 (In3Zn, was In2Zn) 2.65 3.21 2.41 2.22 2.56 0.59", "O 152 (In3Zn) 2.80 2.78 2.39 2.26 2.47 0.50", "O 147 (In3Zn) 2.98 -2.36 -2.24 -2.08 2.34 0.97", "O 77 (In2GaZn) 3.00 -3.12 2.63 -2.47 2.72 0.98", "O 74 (In3Zn) 3.09 -1.30 -1.39 -1.28 -1.52 0.64", "Zn 69 (4 O) 3.19 -5.7 -6.5 -6.7 -6.7 0.86", "O 82 (In3) 3.24 5.70 5.73 5.30 6.03 0.23", "In 2 (6 O) 3.26 -153 152 150 159 0.54", "O 81 (In2GaZn) 3.38 2.77 2.81 2.61 2.96 0.42", "Ga 64 (5 O) 3.50 15.2 21.5 21.7 22.1 0.24", "Ga 61 (5 O) 3.67 7.2 6.9 6.8 7.0 0.10", "In 42 (5 O) 3.96 192 237 233 247 0.55", "In 0 (6 O) 3.98 166 145 143 152 0.62", "O 151 (In4) 3.99 -1.02 -0.89 -0.83 -0.95 0.55"]}, "run_times": ["r²SCAN ground state, with core levels and field gradients, in VASP, 2 runs (177 to 178 atoms): 630 to 703 s each on 16 vCPUs (AMD EPYC, Intel Xeon).", "LAK ground state, with core levels and field gradients, in VASP (178 atoms): 1,051 s on 16 vCPUs (AMD EPYC).", "HSE06 ground state, with core levels and field gradients, in VASP (178 atoms): 3,406 s on 16 vCPUs (AMD EPYC)."]}